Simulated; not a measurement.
{"material": "YGa₂ on ZnO(10-10)", "family": "contacts to zinc oxide and gallium oxide", "design": {"semiconductor": "ZnO", "face": "(10-10)", "contact": "YGa2"}, "name": "YGa₂ on ZnO(10-10)", "semiconductor": "ZnO", "semiconductor_face": "(10-10)", "contact": "YGa2", "contact_structure": "relaxed from COD 1523117", "contact_space_group": "P6/mmm", "spin": "none, so any magnetic order is left out", "terminating_element": null, "segregated_element": null, "method": "Periodic cells of alternating semiconductor and contact, each with two interfaces and its own orientation of the contact, which takes the strain. The learned potential PET-MAD chose each cell's endings and arrangement. Our DFT code then relaxed all but the semiconductor's middle in r²SCAN (PAW, 480 eV). A barrier joins r²SCAN's Fermi level to the bulk's HSE06 band edges through the electrostatic potential in that middle, with spin–orbit coupling in the valence edge. It and the interface energy are means of the cell's two interfaces. The interface energy is against the bulk semiconductor and the strained contact, whose strain energy is the learned potential's, at the chemical potentials given, which are in the middle of any range that is left free, and against the pure element for any added atoms. That with no reservoir has each cell at the potentials that favour it least, of those that the two crystals allow. A relaxation has settled once its forces are under 0.12 eV/Å and the next step promises under 0.03 eV, or once they are under 0.35 eV/Å and two steps have gained under 0.03 eV.", "check_against_measurements": {"summary": "This method failed its comparison with measurements on such contacts. Against published electron barriers of 28 contacts on ZnO and β-Ga₂O₃, it was 0.57 eV off (root mean square), and 0.28 eV too low on average. The difference between two contacts was 0.75 eV off, which is worse than the 0.25 eV of predicting none, as it makes barriers vary with the metal far more than measured ones do. Compounds and interface energies are unchecked. That comparison came before the search was made to favour stoichiometric faces, and a rerun of most of its cases was still worse than predicting none. The calculated gaps of ZnO and β-Ga₂O₃ are only 2.50 and 4.19 eV, against a measured 3.35 (as quoted in Allen's thesis, University of Canterbury, 2008) and 4.88 (as quoted by Mock et al., Physical Review B 96, 245205, 2017), so hole barriers are probably too low. So these values are this method's, and aren't known to be a real contact's.", "properties": {}}, "notes": ["every interface is clean and at 0 K; the search lets the outer 3 to 4 Å of each crystal mix, which for a reactive metal can take up most or all of the contact, as that may be only 11 Å thick", "the search is short and can miss the lowest arrangement, and the barriers have no image lowering or band bending", "the k-mesh is shifted to leave out the zone's centre, so states at a band's very edge aren't sampled; a negative barrier means that the Fermi level lies in the band, and its size is rough", "VASP supplied the band edges' small steps from the k-mesh to the true extrema, and the spin–orbit shift", "in choosing the cells, any more or less O than a stoichiometric face has was priced at whichever end of the semiconductor's range of chemical potentials favours it least"], "caution": "Some of these results are doubtful; see the notes after them.", "electron_barrier_eV": -0.34, "hole_barrier_eV": 2.84, "hse06_band_gap_eV": 2.5, "interface_energy_J_per_m2": -1.19, "interface_energy_with_no_reservoir_J_per_m2": 0.27, "values_are": "means over the cells", "cells_without_a_result": 0, "barrier_standard_error_eV": 0.16, "barrier_standard_error_is": "from the 0.27 eV by which such a contact's cells usually scatter", "chemical_potentials_against_the_elements_eV": {"Zn": -1.64, "O": -1.64, "Y": -1.18, "Ga": -0.59}, "cells": [{"contact_face": "(10-11)", "contact_strains_percent": [3.4, -4.9], "area_angstrom2": 67.7, "formula": "Ga27O64Y18Zn59", "electron_barrier_eV": -0.51, "hole_barrier_eV": 3.01, "interface_energy_J_per_m2": -1.47, "k_mesh": [4, 4, 1], "largest_force_eV_per_angstrom": 0.075, "relaxation_settled": true, "thickest_mixed_layer_angstrom": 2.4, "contact_atoms": 45, "contact_atoms_over_3.6_angstrom_from_the_semiconductors": 27, "structure_from_the_learned_potential": {"lattice_angstrom": [[6.478, 5.226, 0.0], [-6.478, 5.226, 0.0], [-1.177, -2.157, 35.91]], "species": ["Y", "Y", "Y", "Ga", "Ga", "Ga", "Ga", "Ga", "Ga", "Ga", "Zn", "Ga", "Y", "Y", "Y", "Y", "Zn", "Y", "O", "O", "O", "O", "Zn", "O", "O", "O", "O", "Zn", "Zn", "Zn", "O", "Zn", "O", "Zn", "Zn", "O", "Zn", "O", "O", "O", "O", "O", "Zn", "Zn", "Zn", "Zn", "Zn", "O", "Zn", "O", "Zn", "O", "Zn", "O", "Zn", "O", "Zn", "O", "Zn", "O", "Zn", "O", "Zn", "O", "Zn", "O", "Zn", "O", "Zn", "O", "Zn", "O", "Zn", "O", "Zn", "O", "Zn", "O", "Zn", "O", "Zn", "O", "Zn", "O", "Zn", "O", "Zn", "O", "Zn", "O", "Zn", "O", "Zn", "O", "Zn", "O", "Zn", "O", "Zn", "O", "Zn", "O", "Zn", "O", "Zn", "O", "Zn", "O", "Zn", "O", "Zn", "Zn", "Zn", "Zn", "O", "O", "O", "O", "Zn", "O", "O", "Zn", "O", "O", "Zn", "Zn", "Zn", "Zn", "Zn", "O", "O", "O", "Y", "O", "O", "O", "O", "O", "Zn", "Zn", "Ga", "Y", "Y", "Y", "Ga", "Ga", "Ga", "Ga", "Ga", "Ga", "Y", "Ga", "Ga", "Ga", "Y", "Y", "Ga", "Ga", "Ga", "Y", "Y", "Y", "Ga", "Ga", "Ga", "Ga", "Ga", "Ga"], "cartesian_positions_angstrom": [[0.411, 4.518, -15.89], [-3.909, 4.468, -15.839], [4.739, 4.566, -15.807], [2.572, 2.508, -14.969], [0.422, 7.664, -14.926], [-1.745, 2.42, -14.863], [-1.801, 4.736, -13.818], [2.534, 4.877, -13.798], [-5.99, 4.757, -13.735], [0.294, 5.83, -13.024], [-3.842, 5.876, -13.038], [4.76, 5.838, -12.961], [-1.774, 8.004, -12.646], [0.57, 2.758, -12.526], [-5.091, 4.81, -10.622], [-1.644, 5.232, -10.619], [4.941, 6.04, -10.594], [1.848, 5.545, -10.571], [1.553, 3.281, -10.513], [-1.674, 7.667, -10.501], [-1.512, 3.08, -10.3], [1.633, 7.935, -10.224], [-3.383, 7.705, -9.484], [-3.448, 5.609, -9.419], [0.012, 0.656, -9.374], [0.068, 5.648, -9.312], [3.508, 5.851, -9.261], [-0.125, 7.655, -9.274], [0.126, 2.691, -9.237], [-3.124, 2.642, -9.203], [3.214, 3.148, -7.637], [-0.024, 10.438, -7.471], [-0.025, 8.44, -7.531], [3.281, 5.135, -7.428], [-3.267, 5.204, -7.426], [0.014, 3.196, -7.406], [0.012, 5.162, -7.358], [-3.226, 3.234, -7.399], [1.658, 5.826, -6.561], [-1.634, 5.845, -6.57], [-4.883, 5.823, -6.549], [4.868, 5.809, -6.518], [-1.658, 7.826, -6.556], [1.595, 7.81, -6.523], [1.661, 2.568, -6.506], [-1.614, 2.555, -6.468], [1.623, 5.23, -4.638], [1.629, 3.25, -4.694], [-1.623, 5.238, -4.643], [-1.617, 3.262, -4.667], [4.861, 5.207, -4.619], [-1.626, 8.454, -4.719], [-4.861, 5.219, -4.637], [1.612, 8.466, -4.695], [0.0, 2.62, -3.74], [0.0, 0.64, -3.74], [-3.239, 2.62, -3.74], [3.239, 5.866, -3.74], [3.239, 2.62, -3.74], [-3.239, 5.866, -3.74], [0.0, 7.846, -3.74], [0.0, 5.866, -3.74], [3.239, 5.233, -1.87], [3.239, 3.253, -1.87], [0.0, 5.233, -1.87], [0.0, 3.253, -1.87], [0.0, 0.008, -1.87], [0.0, 8.479, -1.87], [-3.239, 5.233, -1.87], [-3.239, 3.253, -1.87], [1.619, 2.62, -0.935], [-4.858, 5.866, -0.935], [-1.619, 2.62, -0.935], [4.858, 5.866, -0.935], [-1.619, 7.846, -0.935], [-1.619, 5.866, -0.935], [1.619, 7.846, -0.935], [1.619, 5.866, -0.935], [4.858, 5.233, 0.935], [-1.619, 8.479, 0.935], [1.619, 5.233, 0.935], [1.619, 3.253, 0.935], [-4.858, 5.233, 0.935], [1.619, 8.479, 0.935], [-1.619, 5.233, 0.935], [-1.619, 3.253, 0.935], [3.239, 2.62, 1.87], [-3.239, 5.866, 1.87], [0.0, 2.62, 1.87], [0.0, 0.64, 1.87], [0.0, 7.846, 1.87], [0.0, 5.866, 1.87], [-3.239, 2.62, 1.87], [3.239, 5.866, 1.87], [0.0, 0.008, 3.74], [0.0, 8.479, 3.74], [3.239, 5.233, 3.74], [3.239, 3.253, 3.74], [-3.239, 5.233, 3.74], [-3.239, 3.253, 3.74], [0.0, 5.233, 3.74], [0.0, 3.253, 3.74], [-1.615, 7.851, 4.643], [-1.62, 5.873, 4.667], [1.623, 2.619, 4.639], [-4.858, 5.863, 4.689], [1.616, 7.843, 4.658], [1.618, 5.862, 4.696], [-1.624, 2.607, 4.625], [4.857, 5.857, 4.696], [-4.836, 5.163, 6.484], [-1.622, 5.195, 6.46], [4.825, 5.179, 6.506], [1.62, 5.204, 6.514], [-1.58, 8.435, 6.561], [-1.64, 3.22, 6.547], [1.626, 3.22, 6.57], [1.614, 8.421, 6.604], [-0.016, 2.554, 7.365], [0.011, 0.568, 7.444], [-3.227, 5.838, 7.45], [-3.209, 7.832, 7.451], [-0.025, 5.79, 7.487], [3.222, 5.823, 7.502], [3.248, 7.795, 7.48], [-0.002, 7.782, 7.531], [-0.132, 4.956, 9.191], [-3.038, 5.245, 9.236], [3.192, 5.218, 9.343], [3.408, 3.201, 9.337], [-0.139, 2.876, 9.392], [-3.155, 3.239, 9.429], [0.029, 0.103, 9.536], [0.022, 8.355, 9.482], [4.657, 5.997, 10.318], [1.48, 5.169, 10.351], [-4.521, 5.896, 10.47], [-1.483, 5.71, 10.517], [1.726, 8.076, 10.564], [-1.6, 7.879, 10.617], [-1.734, 2.611, 10.621], [1.716, 2.919, 10.701], [0.346, 5.865, 12.076], [-3.112, 5.376, 12.205], [-0.73, 3.086, 12.842], [-2.751, 8.192, 12.898], [1.461, 8.347, 12.967], [3.582, 5.011, 14.436], [-5.084, 5.047, 14.61], [-0.824, 5.011, 14.628], [1.424, 3.073, 14.804], [-0.775, 1.062, 14.627], [-2.912, 6.231, 15.049], [1.424, 6.203, 14.886], [-0.72, 8.335, 15.032], [-2.922, 3.064, 15.093], [-2.941, 7.484, 17.164], [1.376, 7.356, 17.139], [-0.75, 2.136, 17.041], [-0.836, 5.327, 17.662], [3.556, 5.331, 17.649], [-5.061, 5.346, 17.651], [-0.742, 8.462, 17.962], [-2.935, 3.183, 17.992], [1.353, 3.269, 17.854], [-2.945, 4.571, 20.072], [1.39, 4.527, 20.036], [5.745, 4.546, 20.095]]}, "structure_relaxed_in_r2scan": {"lattice_angstrom": [[6.478, 5.226, 0.0], [-6.478, 5.226, 0.0], [-1.165, -2.152, 35.933]], "species": ["Y", "Y", "Y", "Ga", "Ga", "Ga", "Ga", "Ga", "Ga", "Ga", "Zn", "Ga", "Y", "Y", "Y", "Y", "Zn", "Y", "O", "O", "O", "O", "Zn", "O", "O", "O", "O", "Zn", "Zn", "Zn", "O", "Zn", "O", "Zn", "Zn", "O", "Zn", "O", "O", "O", "O", "O", "Zn", "Zn", "Zn", "Zn", "Zn", "O", "Zn", "O", "Zn", "O", "Zn", "O", "Zn", "O", "Zn", "O", "Zn", "O", "Zn", "O", "Zn", "O", "Zn", "O", "Zn", "O", "Zn", "O", "Zn", "O", "Zn", "O", "Zn", "O", "Zn", "O", "Zn", "O", "Zn", "O", "Zn", "O", "Zn", "O", "Zn", "O", "Zn", "O", "Zn", "O", "Zn", "O", "Zn", "O", "Zn", "O", "Zn", "O", "Zn", "O", "Zn", "O", "Zn", "O", "Zn", "O", "Zn", "O", "Zn", "Zn", "Zn", "Zn", "O", "O", "O", "O", "Zn", "O", "O", "Zn", "O", "O", "Zn", "Zn", "Zn", "Zn", "Zn", "O", "O", "O", "Y", "O", "O", "O", "O", "O", "Zn", "Zn", "Ga", "Y", "Y", "Y", "Ga", "Ga", "Ga", "Ga", "Ga", "Ga", "Y", "Ga", "Ga", "Ga", "Y", "Y", "Ga", "Ga", "Ga", "Y", "Y", "Y", "Ga", "Ga", "Ga", "Ga", "Ga", "Ga"], "cartesian_positions_angstrom": [[0.399, 4.527, -15.907], [-3.928, 4.512, -15.832], [4.733, 4.577, -15.834], [2.563, 2.51, -14.966], [0.405, 7.685, -14.934], [-1.773, 2.444, -14.875], [-1.806, 4.734, -13.83], [2.518, 4.828, -13.809], [-6.015, 4.79, -13.756], [0.293, 5.802, -13.062], [-3.845, 5.88, -13.05], [4.715, 5.834, -12.98], [-1.788, 7.996, -12.657], [0.586, 2.746, -12.513], [-5.092, 4.819, -10.643], [-1.633, 5.244, -10.629], [4.95, 6.07, -10.6], [1.866, 5.586, -10.603], [1.544, 3.31, -10.513], [-1.67, 7.678, -10.514], [-1.504, 3.085, -10.286], [1.646, 7.947, -10.223], [-3.384, 7.699, -9.508], [-3.441, 5.611, -9.421], [0.032, 0.678, -9.376], [0.076, 5.656, -9.319], [3.511, 5.875, -9.262], [-0.12, 7.655, -9.283], [0.138, 2.7, -9.236], [-3.12, 2.652, -9.196], [3.211, 3.147, -7.652], [-0.025, 10.445, -7.488], [-0.021, 8.449, -7.538], [3.287, 5.133, -7.446], [-3.268, 5.217, -7.441], [0.015, 3.206, -7.405], [0.018, 5.173, -7.375], [-3.224, 3.246, -7.392], [1.664, 5.832, -6.563], [-1.63, 5.854, -6.576], [-4.885, 5.829, -6.549], [4.869, 5.814, -6.519], [-1.657, 7.833, -6.567], [1.596, 7.815, -6.527], [1.664, 2.574, -6.511], [-1.613, 2.559, -6.47], [1.624, 5.233, -4.652], [1.628, 3.252, -4.688], [-1.623, 5.242, -4.659], [-1.617, 3.264, -4.659], [4.861, 5.208, -4.63], [-1.626, 8.455, -4.716], [-4.861, 5.221, -4.65], [1.612, 8.468, -4.688], [0.0, 2.62, -3.74], [0.0, 0.64, -3.74], [-3.239, 2.62, -3.74], [3.239, 5.866, -3.74], [3.239, 2.62, -3.74], [-3.239, 5.866, -3.74], [0.0, 7.846, -3.74], [0.0, 5.866, -3.74], [3.239, 5.233, -1.87], [3.239, 3.253, -1.87], [0.0, 5.233, -1.87], [0.0, 3.253, -1.87], [0.0, 0.008, -1.87], [0.0, 8.479, -1.87], [-3.239, 5.233, -1.87], [-3.239, 3.253, -1.87], [1.619, 2.62, -0.935], [-4.858, 5.866, -0.935], [-1.619, 2.62, -0.935], [4.858, 5.866, -0.935], [-1.619, 7.846, -0.935], [-1.619, 5.866, -0.935], [1.619, 7.846, -0.935], [1.619, 5.866, -0.935], [4.858, 5.233, 0.935], [-1.619, 8.479, 0.935], [1.619, 5.233, 0.935], [1.619, 3.253, 0.935], [-4.858, 5.233, 0.935], [1.619, 8.479, 0.935], [-1.619, 5.233, 0.935], [-1.619, 3.253, 0.935], [3.239, 2.62, 1.87], [-3.239, 5.866, 1.87], [0.0, 2.62, 1.87], [0.0, 0.64, 1.87], [0.0, 7.846, 1.87], [0.0, 5.866, 1.87], [-3.239, 2.62, 1.87], [3.239, 5.866, 1.87], [0.0, 0.008, 3.74], [0.0, 8.479, 3.74], [3.239, 5.233, 3.74], [3.239, 3.253, 3.74], [-3.239, 5.233, 3.74], [-3.239, 3.253, 3.74], [0.0, 5.233, 3.74], [0.0, 3.253, 3.74], [-1.614, 7.852, 4.66], [-1.619, 5.873, 4.66], [1.623, 2.62, 4.657], [-4.858, 5.864, 4.681], [1.616, 7.845, 4.678], [1.618, 5.864, 4.687], [-1.624, 2.609, 4.643], [4.856, 5.858, 4.688], [-4.845, 5.165, 6.489], [-1.621, 5.199, 6.468], [4.826, 5.184, 6.511], [1.613, 5.21, 6.519], [-1.575, 8.44, 6.565], [-1.638, 3.222, 6.552], [1.62, 3.225, 6.574], [1.612, 8.422, 6.61], [-0.017, 2.55, 7.388], [0.007, 0.561, 7.461], [-3.232, 5.853, 7.444], [-3.208, 7.846, 7.464], [-0.027, 5.789, 7.506], [3.22, 5.835, 7.499], [3.248, 7.809, 7.511], [-0.004, 7.782, 7.563], [-0.131, 4.936, 9.207], [-3.036, 5.262, 9.229], [3.169, 5.234, 9.344], [3.407, 3.227, 9.342], [-0.124, 2.864, 9.404], [-3.152, 3.264, 9.447], [0.01, 0.124, 9.567], [0.028, 8.38, 9.499], [4.628, 6.007, 10.315], [1.475, 5.182, 10.377], [-4.52, 5.905, 10.465], [-1.485, 5.728, 10.496], [1.723, 8.082, 10.568], [-1.615, 7.879, 10.641], [-1.734, 2.614, 10.65], [1.737, 2.931, 10.729], [0.306, 5.88, 12.075], [-3.134, 5.332, 12.177], [-0.715, 3.104, 12.86], [-2.728, 8.11, 12.924], [1.469, 8.31, 12.989], [3.603, 4.981, 14.447], [-5.08, 5.037, 14.626], [-0.817, 4.99, 14.656], [1.45, 3.065, 14.84], [-0.766, 1.058, 14.62], [-2.907, 6.21, 15.056], [1.442, 6.169, 14.921], [-0.701, 8.312, 15.023], [-2.922, 3.089, 15.082], [-2.931, 7.487, 17.167], [1.382, 7.369, 17.164], [-0.746, 2.147, 17.049], [-0.8, 5.321, 17.652], [3.557, 5.324, 17.59], [-5.074, 5.327, 17.644], [-0.75, 8.446, 17.969], [-2.928, 3.169, 17.988], [1.368, 3.235, 17.893], [-2.944, 4.626, 20.001], [1.385, 4.54, 20.056], [5.728, 4.588, 20.067]]}}, {"contact_face": "(10-10)", "contact_strains_percent": [5.1, -6.8], "area_angstrom2": 67.7, "formula": "Ga32O68Y23Zn66", "electron_barrier_eV": -0.23, "hole_barrier_eV": 2.73, "interface_energy_J_per_m2": -1.05, "rough_electron_barriers_at_the_semiconductors_upper_and_lower_faces_from_the_field_in_its_middle_eV": [-0.3, -0.15], "k_mesh": [4, 2, 1], "largest_force_eV_per_angstrom": 0.045, "relaxation_settled": true, "thickest_mixed_layer_angstrom": 3.1, "contact_atoms": 55, "contact_atoms_over_3.6_angstrom_from_the_semiconductors": 30, "structure_from_the_learned_potential": {"lattice_angstrom": [[3.239, 5.226, 0.0], [-9.716, 5.226, 0.0], [-2.696, 4.23, 40.895]], "species": ["Ga", "Ga", "Ga", "Ga", "Ga", "Zn", "Ga", "Ga", "Ga", "Y", "Y", "Y", "O", "Zn", "O", "Zn", "O", "Y", "O", "Y", "O", "Zn", "Zn", "Zn", "O", "O", "O", "O", "Zn", "Zn", "O", "Zn", "O", "O", "O", "Zn", "Zn", "Zn", "O", "Zn", "O", "Zn", "O", "Zn", "Zn", "O", "O", "O", "O", "O", "Zn", "Zn", "Zn", "Zn", "Zn", "O", "Zn", "O", "Zn", "O", "Zn", "O", "Zn", "O", "Zn", "O", "Zn", "O", "Zn", "O", "Zn", "O", "Zn", "O", "Zn", "O", "Zn", "O", "Zn", "O", "Zn", "O", "Zn", "O", "Zn", "O", "Zn", "O", "Zn", "O", "Zn", "O", "Zn", "O", "Zn", "O", "Zn", "O", "Zn", "O", "Zn", "O", "Zn", "O", "Zn", "O", "Zn", "O", "Zn", "O", "Zn", "O", "Zn", "O", "Zn", "O", "Zn", "O", "Zn", "Zn", "Zn", "O", "O", "Zn", "O", "O", "Zn", "O", "Zn", "O", "Zn", "Zn", "O", "O", "O", "Zn", "O", "Zn", "Zn", "Zn", "O", "O", "Zn", "O", "Y", "Y", "Y", "O", "O", "Y", "Y", "Ga", "Y", "Ga", "Ga", "Zn", "Ga", "Ga", "Ga", "Ga", "Ga", "Y", "Y", "Y", "Y", "Ga", "Ga", "Ga", "Ga", "Ga", "Ga", "Ga", "Ga", "Y", "Y", "Y", "Y", "Ga", "Ga", "Ga", "Ga", "Ga", "Ga", "Ga", "Ga", "Y", "Y", "Y", "Y"], "cartesian_positions_angstrom": [[-7.745, 4.772, -16.411], [1.137, 4.197, -16.309], [-2.939, 2.581, -16.28], [-3.992, 6.616, -16.089], [-8.134, 7.066, -15.365], [3.156, 5.158, -15.082], [-0.862, 2.939, -14.997], [-1.857, 7.555, -15.005], [-5.772, 7.973, -14.736], [-3.023, 4.662, -13.762], [0.429, 5.463, -13.625], [-6.637, 5.004, -13.583], [1.321, 3.586, -13.048], [-4.19, 7.366, -12.874], [-4.74, 5.402, -12.497], [-1.719, 7.543, -12.409], [-1.437, 5.327, -12.354], [-6.527, 9.193, -12.042], [-8.12, 5.555, -12.012], [0.328, 2.117, -11.974], [1.865, 5.881, -11.867], [-2.55, 2.518, -11.862], [-4.814, 5.048, -10.496], [-1.599, 5.115, -10.397], [-5.05, 8.386, -10.391], [-4.924, 3.061, -10.396], [-1.464, 3.082, -10.305], [1.643, 3.171, -10.3], [-7.93, 5.068, -10.036], [1.554, 5.209, -9.983], [-3.245, 5.709, -9.498], [-3.345, 7.702, -9.5], [-6.306, 5.739, -9.348], [0.081, 0.593, -9.321], [-0.102, 5.798, -9.285], [-3.351, 2.566, -9.305], [-6.474, 7.681, -9.235], [0.042, 2.575, -9.105], [-3.276, 8.362, -7.61], [-3.244, 5.214, -7.546], [-3.248, 3.218, -7.503], [-6.427, 5.105, -7.433], [-6.486, 8.427, -7.46], [-6.456, 10.393, -7.378], [-0.031, 5.226, -7.36], [0.017, 3.248, -7.351], [-8.047, 5.809, -6.557], [1.63, 5.854, -6.548], [-4.838, 5.806, -6.561], [-1.674, 5.847, -6.55], [-1.663, 7.826, -6.56], [-4.838, 7.78, -6.534], [-1.663, 2.608, -6.492], [-8.065, 7.78, -6.46], [-1.628, 5.239, -4.646], [-1.623, 3.258, -4.671], [1.618, 5.233, -4.636], [1.623, 3.258, -4.661], [-4.852, 5.22, -4.648], [-4.864, 3.237, -4.716], [-8.092, 5.211, -4.635], [-4.856, 8.46, -4.708], [-3.239, 2.62, -3.74], [0.0, 5.866, -3.74], [0.0, 2.62, -3.74], [0.0, 0.64, -3.74], [-3.239, 7.846, -3.74], [-3.239, 5.866, -3.74], [-6.478, 7.846, -3.74], [-6.478, 5.866, -3.74], [0.0, 5.233, -1.87], [0.0, 3.253, -1.87], [0.0, 0.008, -1.87], [-6.478, 8.479, -1.87], [-3.239, 5.233, -1.87], [-3.239, 3.253, -1.87], [-6.478, 5.233, -1.87], [-3.239, 8.479, -1.87], [-1.619, 2.62, -0.935], [1.619, 5.866, -0.935], [1.619, 2.62, -0.935], [-8.097, 5.866, -0.935], [-4.858, 2.62, -0.935], [-1.619, 5.866, -0.935], [-4.858, 7.846, -0.935], [-4.858, 5.866, -0.935], [1.619, 5.233, 0.935], [1.619, 3.253, 0.935], [-8.097, 5.233, 0.935], [-4.858, 8.479, 0.935], [-1.619, 5.233, 0.935], [-1.619, 3.253, 0.935], [-4.858, 5.233, 0.935], [-4.858, 3.253, 0.935], [0.0, 2.62, 1.87], [0.0, 0.64, 1.87], [-6.478, 7.846, 1.87], [-6.478, 5.866, 1.87], [-3.239, 2.62, 1.87], [0.0, 5.866, 1.87], [-3.239, 7.846, 1.87], [-3.239, 5.866, 1.87], [0.0, 0.008, 3.74], [-6.478, 8.479, 3.74], [-6.478, 5.233, 3.74], [-3.239, 8.479, 3.74], [0.0, 5.233, 3.74], [0.0, 3.253, 3.74], [-3.239, 5.233, 3.74], [-3.239, 3.253, 3.74], [1.62, 2.617, 4.627], [-8.098, 5.867, 4.691], [-4.853, 7.821, 4.61], [-4.86, 5.846, 4.695], [-1.627, 2.614, 4.65], [1.62, 5.858, 4.712], [-4.859, 2.612, 4.635], [-1.616, 5.854, 4.695], [-1.615, 5.213, 6.531], [-4.86, 5.207, 6.545], [-8.071, 5.208, 6.527], [-4.829, 8.466, 6.478], [-4.86, 3.229, 6.524], [1.616, 5.23, 6.566], [1.626, 3.249, 6.53], [-1.667, 3.223, 6.572], [-6.441, 7.8, 7.318], [-3.235, 5.825, 7.489], [-0.003, 2.594, 7.347], [-6.48, 5.842, 7.52], [-3.236, 7.824, 7.411], [-3.3, 2.582, 7.469], [0.007, 5.816, 7.566], [0.015, 0.627, 7.517], [-6.236, 8.511, 9.187], [-0.451, 5.176, 9.388], [-3.315, 8.53, 9.259], [-6.276, 5.275, 9.436], [-3.031, 5.278, 9.393], [-9.455, 5.235, 9.325], [-0.037, 3.133, 9.296], [-3.476, 3.13, 9.426], [-4.779, 7.35, 9.968], [-8.011, 5.954, 10.417], [1.804, 2.909, 10.406], [-1.714, 2.408, 10.405], [-1.935, 7.835, 10.772], [1.564, 5.372, 10.485], [-5.827, 4.496, 11.674], [-4.034, 5.384, 12.345], [-7.591, 5.357, 12.55], [-6.29, 8.307, 13.112], [1.09, 5.131, 12.729], [-0.239, 2.326, 13.166], [-1.446, 6.395, 13.515], [-2.81, 2.877, 13.236], [-3.669, 7.798, 13.808], [-5.674, 6.443, 14.808], [-0.972, 4.188, 14.738], [-4.8, 3.515, 14.827], [-9.772, 5.397, 14.731], [-2.545, 1.545, 16.023], [-3.157, 5.654, 16.18], [-7.348, 4.276, 16.208], [-8.137, 8.051, 15.83], [-0.816, 4.037, 17.216], [-4.857, 2.936, 17.263], [-5.724, 6.983, 17.258], [-9.778, 5.645, 17.22], [1.174, 4.851, 18.411], [-2.872, 3.663, 18.47], [-3.666, 7.551, 18.51], [-7.716, 6.163, 18.502], [-0.477, 2.224, 19.682], [-1.236, 6.196, 19.673], [-5.271, 4.954, 19.678], [-6.086, 8.844, 19.706], [1.218, 4.859, 20.871], [-2.867, 3.55, 20.877], [-3.675, 7.563, 20.942], [-7.752, 6.265, 20.954], [-9.752, 5.574, 22.221], [-0.814, 4.211, 22.071], [-4.94, 3.093, 22.127], [-5.679, 6.794, 22.139], [-7.97, 8.233, 23.321], [-2.551, 1.614, 23.17], [-3.179, 5.572, 23.19], [-7.415, 4.293, 23.567]]}, "structure_relaxed_in_r2scan": {"lattice_angstrom": [[3.239, 5.226, 0.0], [-9.716, 5.226, 0.0], [-2.677, 4.214, 40.91]], "species": ["Ga", "Ga", "Ga", "Ga", "Ga", "Zn", "Ga", "Ga", "Ga", "Y", "Y", "Y", "O", "Zn", "O", "Zn", "O", "Y", "O", "Y", "O", "Zn", "Zn", "Zn", "O", "O", "O", "O", "Zn", "Zn", "O", "Zn", "O", "O", "O", "Zn", "Zn", "Zn", "O", "Zn", "O", "Zn", "O", "Zn", "Zn", "O", "O", "O", "O", "O", "Zn", "Zn", "Zn", "Zn", "Zn", "O", "Zn", "O", "Zn", "O", "Zn", "O", "Zn", "O", "Zn", "O", "Zn", "O", "Zn", "O", "Zn", "O", "Zn", "O", "Zn", "O", "Zn", "O", "Zn", "O", "Zn", "O", "Zn", "O", "Zn", "O", "Zn", "O", "Zn", "O", "Zn", "O", "Zn", "O", "Zn", "O", "Zn", "O", "Zn", "O", "Zn", "O", "Zn", "O", "Zn", "O", "Zn", "O", "Zn", "O", "Zn", "O", "Zn", "O", "Zn", "O", "Zn", "O", "Zn", "Zn", "Zn", "O", "O", "Zn", "O", "O", "Zn", "O", "Zn", "O", "Zn", "Zn", "O", "O", "O", "Zn", "O", "Zn", "Zn", "Zn", "O", "O", "Zn", "O", "Y", "Y", "Y", "O", "O", "Y", "Y", "Ga", "Y", "Ga", "Ga", "Zn", "Ga", "Ga", "Ga", "Ga", "Ga", "Y", "Y", "Y", "Y", "Ga", "Ga", "Ga", "Ga", "Ga", "Ga", "Ga", "Ga", "Y", "Y", "Y", "Y", "Ga", "Ga", "Ga", "Ga", "Ga", "Ga", "Ga", "Ga", "Y", "Y", "Y", "Y"], "cartesian_positions_angstrom": [[-7.828, 4.808, -16.464], [1.053, 4.133, -16.295], [-2.934, 2.631, -16.302], [-3.922, 6.694, -16.15], [-8.109, 7.054, -15.281], [3.093, 5.14, -15.119], [-0.887, 2.906, -14.952], [-1.837, 7.619, -15.031], [-5.729, 8.011, -14.757], [-3.018, 4.731, -13.776], [0.428, 5.537, -13.63], [-6.628, 5.03, -13.587], [1.282, 3.673, -13.021], [-4.206, 7.393, -12.812], [-4.742, 5.438, -12.488], [-1.74, 7.563, -12.426], [-1.447, 5.406, -12.337], [-6.531, 9.204, -12.095], [-8.102, 5.553, -12.007], [0.352, 2.123, -12.025], [1.883, 5.919, -11.872], [-2.524, 2.59, -11.898], [-4.808, 5.051, -10.504], [-1.59, 5.132, -10.4], [-5.056, 8.395, -10.377], [-4.905, 3.078, -10.386], [-1.469, 3.107, -10.302], [1.639, 3.18, -10.303], [-7.932, 5.073, -10.056], [1.561, 5.223, -10.027], [-3.241, 5.726, -9.498], [-3.338, 7.719, -9.532], [-6.307, 5.749, -9.355], [0.082, 0.601, -9.313], [-0.084, 5.811, -9.292], [-3.324, 2.582, -9.324], [-6.486, 7.694, -9.247], [0.044, 2.585, -9.124], [-3.272, 8.367, -7.608], [-3.242, 5.221, -7.567], [-3.243, 3.225, -7.499], [-6.423, 5.109, -7.462], [-6.489, 8.428, -7.448], [-6.454, 10.397, -7.404], [-0.028, 5.229, -7.387], [0.017, 3.249, -7.353], [-8.045, 5.808, -6.555], [1.632, 5.856, -6.545], [-4.836, 5.808, -6.56], [-1.668, 5.85, -6.55], [-1.658, 7.831, -6.574], [-4.836, 7.786, -6.546], [-1.658, 2.61, -6.5], [-8.067, 7.781, -6.466], [-1.628, 5.24, -4.665], [-1.623, 3.259, -4.66], [1.619, 5.233, -4.653], [1.622, 3.257, -4.65], [-4.851, 5.22, -4.666], [-4.864, 3.236, -4.706], [-8.091, 5.21, -4.653], [-4.856, 8.458, -4.697], [-3.239, 2.62, -3.74], [0.0, 5.866, -3.74], [0.0, 2.62, -3.74], [0.0, 0.64, -3.74], [-3.239, 7.846, -3.74], [-3.239, 5.866, -3.74], [-6.478, 7.846, -3.74], [-6.478, 5.866, -3.74], [0.0, 5.233, -1.87], [0.0, 3.253, -1.87], [0.0, 0.008, -1.87], [-6.478, 8.479, -1.87], [-3.239, 5.233, -1.87], [-3.239, 3.253, -1.87], [-6.478, 5.233, -1.87], [-3.239, 8.479, -1.87], [-1.619, 2.62, -0.935], [1.619, 5.866, -0.935], [1.619, 2.62, -0.935], [-8.097, 5.866, -0.935], [-4.858, 2.62, -0.935], [-1.619, 5.866, -0.935], [-4.858, 7.846, -0.935], [-4.858, 5.866, -0.935], [1.619, 5.233, 0.935], [1.619, 3.253, 0.935], [-8.097, 5.233, 0.935], [-4.858, 8.479, 0.935], [-1.619, 5.233, 0.935], [-1.619, 3.253, 0.935], [-4.858, 5.233, 0.935], [-4.858, 3.253, 0.935], [0.0, 2.62, 1.87], [0.0, 0.64, 1.87], [-6.478, 7.846, 1.87], [-6.478, 5.866, 1.87], [-3.239, 2.62, 1.87], [0.0, 5.866, 1.87], [-3.239, 7.846, 1.87], [-3.239, 5.866, 1.87], [0.0, 0.008, 3.74], [-6.478, 8.479, 3.74], [-6.478, 5.233, 3.74], [-3.239, 8.479, 3.74], [0.0, 5.233, 3.74], [0.0, 3.253, 3.74], [-3.239, 5.233, 3.74], [-3.239, 3.253, 3.74], [1.62, 2.615, 4.645], [-8.097, 5.864, 4.695], [-4.853, 7.822, 4.623], [-4.862, 5.847, 4.687], [-1.627, 2.611, 4.663], [1.621, 5.854, 4.707], [-4.858, 2.609, 4.646], [-1.614, 5.852, 4.685], [-1.606, 5.212, 6.539], [-4.873, 5.206, 6.554], [-8.074, 5.211, 6.553], [-4.835, 8.469, 6.478], [-4.859, 3.23, 6.516], [1.614, 5.227, 6.58], [1.62, 3.243, 6.536], [-1.663, 3.221, 6.563], [-6.442, 7.804, 7.345], [-3.239, 5.824, 7.453], [-0.01, 2.591, 7.381], [-6.478, 5.844, 7.54], [-3.235, 7.816, 7.414], [-3.298, 2.587, 7.487], [0.007, 5.823, 7.558], [0.012, 0.621, 7.53], [-6.24, 8.51, 9.197], [-0.455, 5.183, 9.404], [-3.3, 8.519, 9.245], [-6.311, 5.255, 9.475], [-3.045, 5.288, 9.368], [-9.521, 5.243, 9.37], [-0.054, 3.147, 9.299], [-3.457, 3.174, 9.4], [-4.767, 7.359, 9.953], [-8.027, 5.951, 10.399], [1.795, 2.901, 10.425], [-1.727, 2.457, 10.483], [-1.908, 7.868, 10.803], [1.536, 5.4, 10.469], [-5.803, 4.571, 11.586], [-3.999, 5.387, 12.399], [-7.569, 5.37, 12.559], [-6.294, 8.339, 13.131], [1.091, 5.1, 12.741], [-0.244, 2.3, 13.209], [-1.4, 6.394, 13.494], [-2.828, 2.875, 13.193], [-3.689, 7.805, 13.871], [-5.67, 6.44, 14.796], [-1.072, 4.196, 14.696], [-4.809, 3.498, 14.812], [-9.74, 5.393, 14.746], [-2.526, 1.59, 16.048], [-3.17, 5.679, 16.218], [-7.33, 4.296, 16.233], [-8.144, 8.092, 15.898], [-0.821, 4.138, 17.215], [-4.853, 2.973, 17.266], [-5.715, 6.974, 17.263], [-9.775, 5.636, 17.223], [1.184, 4.852, 18.406], [-2.862, 3.627, 18.461], [-3.653, 7.574, 18.509], [-7.698, 6.178, 18.494], [-0.476, 2.238, 19.645], [-1.238, 6.201, 19.675], [-5.255, 4.971, 19.689], [-6.066, 8.876, 19.693], [1.217, 4.799, 20.854], [-2.882, 3.527, 20.881], [-3.674, 7.586, 20.935], [-7.73, 6.262, 20.954], [-9.759, 5.613, 22.172], [-0.832, 4.189, 22.033], [-4.933, 3.026, 22.13], [-5.667, 6.832, 22.129], [-7.97, 8.27, 23.339], [-2.56, 1.561, 23.166], [-3.191, 5.565, 23.198], [-7.381, 4.326, 23.487]]}}, {"contact_face": "(10-11)", "contact_strains_percent": [5.7, -7.0], "area_angstrom2": 67.7, "formula": "Ga30O68Y21Zn65", "electron_barrier_eV": -0.3, "hole_barrier_eV": 2.8, "interface_energy_J_per_m2": -1.06, "k_mesh": [4, 2, 1], "largest_force_eV_per_angstrom": 0.062, "relaxation_settled": true, "thickest_mixed_layer_angstrom": 3.1, "contact_atoms": 51, "contact_atoms_over_3.6_angstrom_from_the_semiconductors": 26, "structure_from_the_learned_potential": {"lattice_angstrom": [[3.239, 5.226, 0.0], [-9.716, 5.226, 0.0], [1.625, -2.822, 39.973]], "species": ["Y", "Y", "Ga", "Y", "Ga", "Ga", "Ga", "O", "Ga", "Y", "Ga", "Y", "Y", "Zn", "O", "O", "Y", "O", "O", "O", "Zn", "Zn", "O", "Zn", "Zn", "O", "Zn", "O", "Zn", "O", "O", "Zn", "O", "Zn", "O", "O", "O", "Zn", "O", "Zn", "Zn", "Zn", "Zn", "O", "Zn", "O", "Zn", "O", "Zn", "O", "Zn", "O", "Zn", "O", "Zn", "O", "Zn", "O", "Zn", "O", "Zn", "O", "Zn", "O", "Zn", "O", "Zn", "O", "Zn", "O", "Zn", "O", "Zn", "O", "Zn", "O", "Zn", "O", "Zn", "O", "Zn", "O", "Zn", "O", "Zn", "O", "Zn", "O", "Zn", "O", "Zn", "O", "Zn", "O", "Zn", "O", "Zn", "O", "Zn", "O", "Zn", "O", "Zn", "O", "Zn", "O", "Zn", "Zn", "Zn", "Zn", "O", "O", "O", "O", "Zn", "Zn", "O", "O", "Zn", "Zn", "O", "O", "Zn", "Zn", "Zn", "O", "O", "O", "Zn", "O", "Zn", "Zn", "Zn", "O", "O", "Zn", "O", "O", "Y", "O", "Y", "O", "O", "Y", "O", "Y", "Zn", "Y", "Zn", "Ga", "Ga", "Zn", "Zn", "Ga", "Ga", "Ga", "Ga", "Y", "Y", "Y", "Ga", "Ga", "Ga", "Ga", "Ga", "Ga", "Y", "Y", "Y", "Ga", "Ga", "Ga", "Ga", "Ga", "Ga", "Y", "Y", "Y", "Ga", "Ga", "Ga", "Ga", "Ga", "Ga"], "cartesian_positions_angstrom": [[-6.464, 7.909, -14.742], [-4.421, 4.595, -14.73], [-9.156, 5.889, -14.547], [0.834, 5.943, -14.254], [-1.712, 3.907, -14.087], [-3.627, 7.463, -13.682], [-7.128, 5.321, -12.906], [-0.297, 4.808, -12.646], [-6.686, 10.022, -12.494], [0.66, 2.839, -12.25], [-5.038, 3.449, -12.249], [-1.417, 5.704, -10.959], [-4.896, 6.277, -10.79], [1.732, 5.983, -10.484], [-4.72, 2.672, -10.431], [1.371, 2.362, -10.184], [-8.221, 5.302, -10.133], [-4.882, 8.247, -9.946], [-3.206, 5.38, -9.737], [0.082, 5.241, -9.557], [-2.905, 3.148, -9.601], [-0.368, 3.071, -9.381], [-6.216, 5.347, -9.336], [-2.974, 8.425, -9.286], [-6.843, 8.36, -9.221], [2.895, 5.165, -9.101], [-3.216, 5.244, -7.618], [-3.247, 3.24, -7.636], [0.035, 5.232, -7.539], [-0.024, 3.214, -7.473], [-3.181, 8.464, -7.389], [-6.411, 5.246, -7.304], [-6.526, 8.332, -7.308], [3.148, 5.118, -7.161], [-1.611, 5.837, -6.652], [-8.105, 5.796, -6.531], [-4.746, 5.838, -6.556], [-1.678, 2.646, -6.554], [1.524, 5.892, -6.479], [-4.814, 7.814, -6.522], [-1.53, 7.813, -6.544], [1.518, 2.548, -6.47], [-1.62, 5.25, -4.702], [-1.626, 3.264, -4.702], [1.603, 5.223, -4.609], [1.613, 3.247, -4.658], [-4.841, 5.216, -4.645], [-4.849, 3.235, -4.701], [-8.092, 5.199, -4.599], [-4.855, 8.46, -4.672], [-3.239, 2.62, -3.74], [0.0, 5.866, -3.74], [0.0, 2.62, -3.74], [0.0, 0.64, -3.74], [-3.239, 7.846, -3.74], [-3.239, 5.866, -3.74], [-6.478, 7.846, -3.74], [-6.478, 5.866, -3.74], [0.0, 5.233, -1.87], [0.0, 3.253, -1.87], [0.0, 0.008, -1.87], [-6.478, 8.479, -1.87], [-3.239, 5.233, -1.87], [-3.239, 3.253, -1.87], [-6.478, 5.233, -1.87], [-3.239, 8.479, -1.87], [-1.619, 2.62, -0.935], [1.619, 5.866, -0.935], [1.619, 2.62, -0.935], [-8.097, 5.866, -0.935], [-4.858, 2.62, -0.935], [-1.619, 5.866, -0.935], [-4.858, 7.846, -0.935], [-4.858, 5.866, -0.935], [1.619, 5.233, 0.935], [1.619, 3.253, 0.935], [-8.097, 5.233, 0.935], [-4.858, 8.479, 0.935], [-1.619, 5.233, 0.935], [-1.619, 3.253, 0.935], [-4.858, 5.233, 0.935], [-4.858, 3.253, 0.935], [0.0, 2.62, 1.87], [0.0, 0.64, 1.87], [-6.478, 7.846, 1.87], [-6.478, 5.866, 1.87], [-3.239, 2.62, 1.87], [0.0, 5.866, 1.87], [-3.239, 7.846, 1.87], [-3.239, 5.866, 1.87], [0.0, 0.008, 3.74], [-6.478, 8.479, 3.74], [-6.478, 5.233, 3.74], [-3.239, 8.479, 3.74], [0.0, 5.233, 3.74], [0.0, 3.253, 3.74], [-3.239, 5.233, 3.74], [-3.239, 3.253, 3.74], [1.617, 2.632, 4.636], [-8.094, 5.877, 4.668], [-4.858, 7.836, 4.631], [-4.857, 5.858, 4.69], [-1.613, 2.606, 4.634], [1.616, 5.852, 4.718], [-4.863, 2.597, 4.625], [-1.62, 5.844, 4.721], [-8.088, 5.193, 6.465], [-4.85, 5.173, 6.496], [-1.627, 5.175, 6.55], [1.621, 5.229, 6.569], [1.625, 3.252, 6.534], [-4.885, 3.2, 6.545], [-1.606, 3.197, 6.557], [-4.847, 8.449, 6.546], [-3.246, 2.497, 7.325], [-6.491, 7.815, 7.39], [-6.47, 5.83, 7.459], [0.054, 0.631, 7.468], [-3.253, 7.782, 7.45], [0.038, 2.622, 7.469], [-3.269, 5.802, 7.52], [-0.022, 5.763, 7.582], [-6.543, 5.19, 9.229], [-9.447, 5.172, 9.236], [-3.341, 5.022, 9.286], [-3.284, 3.063, 9.248], [-6.44, 8.389, 9.296], [0.04, 3.183, 9.396], [-0.113, 5.2, 9.468], [-3.285, 8.397, 9.416], [-1.658, 2.456, 10.059], [-1.616, 7.589, 10.083], [-4.962, 7.548, 10.148], [1.831, 5.587, 10.29], [-1.844, 5.65, 10.405], [1.712, 3.444, 10.408], [-4.886, 5.533, 10.536], [-7.997, 5.507, 10.584], [-6.465, 4.373, 11.961], [-1.488, 2.666, 11.967], [0.173, 1.275, 12.02], [-4.638, 7.9, 12.08], [-1.78, 7.868, 12.091], [-3.185, 6.147, 12.307], [1.601, 2.958, 12.289], [-3.115, 2.284, 13.196], [0.781, 4.556, 13.362], [-6.269, 8.056, 13.57], [-7.956, 5.399, 14.437], [-5.331, 5.438, 14.467], [-0.721, 0.539, 14.773], [-1.076, 5.214, 14.876], [-3.237, 4.351, 15.048], [-3.662, 8.509, 15.261], [-4.567, 2.574, 16.113], [0.943, 4.386, 16.231], [-6.621, 6.25, 16.493], [-1.612, 2.554, 16.921], [-3.739, 6.203, 17.175], [-5.894, 9.478, 17.195], [-6.006, 4.1, 17.654], [-8.286, 7.626, 17.567], [-0.657, 5.816, 17.533], [-2.119, 4.639, 19.128], [-4.225, 8.188, 19.29], [0.02, 1.215, 19.142], [-4.43, 2.741, 19.772], [-6.618, 6.337, 19.731], [0.936, 4.552, 19.766], [-3.538, 6.133, 20.401], [-5.728, 9.708, 20.399], [-1.405, 2.688, 20.388], [0.412, 6.632, 21.944], [-5.033, 4.953, 21.905], [-7.195, 8.49, 21.92], [-1.938, 4.781, 22.551], [-4.098, 8.294, 22.462], [0.227, 1.41, 22.502], [-4.334, 2.946, 23.05], [-6.45, 6.514, 23.112], [1.17, 4.716, 23.337], [-0.425, 3.425, 24.712], [-2.462, 6.836, 24.657], [-7.891, 5.3, 24.637]]}, "structure_relaxed_in_r2scan": {"lattice_angstrom": [[3.239, 5.226, 0.0], [-9.716, 5.226, 0.0], [1.503, -2.835, 39.937]], "species": ["Y", "Y", "Ga", "Y", "Ga", "Ga", "Ga", "O", "Ga", "Y", "Ga", "Y", "Y", "Zn", "O", "O", "Y", "O", "O", "O", "Zn", "Zn", "O", "Zn", "Zn", "O", "Zn", "O", "Zn", "O", "O", "Zn", "O", "Zn", "O", "O", "O", "Zn", "O", "Zn", "Zn", "Zn", "Zn", "O", "Zn", "O", "Zn", "O", "Zn", "O", "Zn", "O", "Zn", "O", "Zn", "O", "Zn", "O", "Zn", "O", "Zn", "O", "Zn", "O", "Zn", "O", "Zn", "O", "Zn", "O", "Zn", "O", "Zn", "O", "Zn", "O", "Zn", "O", "Zn", "O", "Zn", "O", "Zn", "O", "Zn", "O", "Zn", "O", "Zn", "O", "Zn", "O", "Zn", "O", "Zn", "O", "Zn", "O", "Zn", "O", "Zn", "O", "Zn", "O", "Zn", "O", "Zn", "Zn", "Zn", "Zn", "O", "O", "O", "O", "Zn", "Zn", "O", "O", "Zn", "Zn", "O", "O", "Zn", "Zn", "Zn", "O", "O", "O", "Zn", "O", "Zn", "Zn", "Zn", "O", "O", "Zn", "O", "O", "Y", "O", "Y", "O", "O", "Y", "O", "Y", "Zn", "Y", "Zn", "Ga", "Ga", "Zn", "Zn", "Ga", "Ga", "Ga", "Ga", "Y", "Y", "Y", "Ga", "Ga", "Ga", "Ga", "Ga", "Ga", "Y", "Y", "Y", "Ga", "Ga", "Ga", "Ga", "Ga", "Ga", "Y", "Y", "Y", "Ga", "Ga", "Ga", "Ga", "Ga", "Ga"], "cartesian_positions_angstrom": [[-6.407, 7.852, -14.709], [-4.344, 4.495, -14.677], [-9.095, 5.834, -14.516], [0.893, 5.885, -14.342], [-1.634, 3.852, -14.114], [-3.554, 7.365, -13.664], [-7.108, 5.449, -12.855], [-0.26, 4.841, -12.683], [-6.696, 10.043, -12.481], [0.688, 2.876, -12.232], [-5.181, 3.509, -12.164], [-1.467, 5.744, -11.048], [-4.917, 6.307, -10.829], [1.715, 5.952, -10.506], [-4.729, 2.664, -10.373], [1.337, 2.368, -10.136], [-8.236, 5.303, -10.138], [-4.892, 8.244, -9.869], [-3.208, 5.374, -9.735], [0.035, 5.242, -9.61], [-2.921, 3.183, -9.609], [-0.408, 3.078, -9.388], [-6.232, 5.363, -9.33], [-2.979, 8.45, -9.269], [-6.86, 8.362, -9.218], [2.866, 5.154, -9.097], [-3.214, 5.271, -7.665], [-3.243, 3.266, -7.615], [0.036, 5.258, -7.602], [-0.037, 3.239, -7.471], [-3.18, 8.494, -7.364], [-6.408, 5.285, -7.335], [-6.538, 8.338, -7.289], [3.14, 5.127, -7.179], [-1.607, 5.849, -6.662], [-8.112, 5.803, -6.527], [-4.739, 5.854, -6.557], [-1.682, 2.662, -6.558], [1.512, 5.904, -6.487], [-4.816, 7.827, -6.534], [-1.527, 7.826, -6.554], [1.499, 2.555, -6.477], [-1.62, 5.258, -4.73], [-1.625, 3.273, -4.687], [1.599, 5.228, -4.631], [1.609, 3.253, -4.648], [-4.838, 5.219, -4.667], [-4.848, 3.238, -4.689], [-8.091, 5.201, -4.616], [-4.856, 8.464, -4.661], [-3.239, 2.62, -3.74], [0.0, 5.866, -3.74], [0.0, 2.62, -3.74], [0.0, 0.64, -3.74], [-3.239, 7.846, -3.74], [-3.239, 5.866, -3.74], [-6.478, 7.846, -3.74], [-6.478, 5.866, -3.74], [0.0, 5.233, -1.87], [0.0, 3.253, -1.87], [0.0, 0.008, -1.87], [-6.478, 8.479, -1.87], [-3.239, 5.233, -1.87], [-3.239, 3.253, -1.87], [-6.478, 5.233, -1.87], [-3.239, 8.479, -1.87], [-1.619, 2.62, -0.935], [1.619, 5.866, -0.935], [1.619, 2.62, -0.935], [-8.097, 5.866, -0.935], [-4.858, 2.62, -0.935], [-1.619, 5.866, -0.935], [-4.858, 7.846, -0.935], [-4.858, 5.866, -0.935], [1.619, 5.233, 0.935], [1.619, 3.253, 0.935], [-8.097, 5.233, 0.935], [-4.858, 8.479, 0.935], [-1.619, 5.233, 0.935], [-1.619, 3.253, 0.935], [-4.858, 5.233, 0.935], [-4.858, 3.253, 0.935], [0.0, 2.62, 1.87], [0.0, 0.64, 1.87], [-6.478, 7.846, 1.87], [-6.478, 5.866, 1.87], [-3.239, 2.62, 1.87], [0.0, 5.866, 1.87], [-3.239, 7.846, 1.87], [-3.239, 5.866, 1.87], [0.0, 0.008, 3.74], [-6.478, 8.479, 3.74], [-6.478, 5.233, 3.74], [-3.239, 8.479, 3.74], [0.0, 5.233, 3.74], [0.0, 3.253, 3.74], [-3.239, 5.233, 3.74], [-3.239, 3.253, 3.74], [1.616, 2.633, 4.658], [-8.094, 5.877, 4.657], [-4.858, 7.838, 4.655], [-4.859, 5.86, 4.679], [-1.612, 2.608, 4.657], [1.617, 5.854, 4.706], [-4.864, 2.599, 4.646], [-1.621, 5.845, 4.706], [-8.09, 5.201, 6.474], [-4.857, 5.185, 6.508], [-1.637, 5.181, 6.556], [1.619, 5.235, 6.578], [1.621, 3.258, 6.538], [-4.893, 3.209, 6.546], [-1.607, 3.2, 6.563], [-4.856, 8.454, 6.55], [-3.254, 2.505, 7.345], [-6.499, 7.823, 7.424], [-6.478, 5.838, 7.473], [0.052, 0.637, 7.468], [-3.261, 7.797, 7.479], [0.04, 2.626, 7.497], [-3.274, 5.814, 7.519], [-0.029, 5.768, 7.572], [-6.556, 5.22, 9.26], [-9.451, 5.187, 9.252], [-3.35, 5.037, 9.301], [-3.29, 3.075, 9.253], [-6.454, 8.405, 9.321], [0.04, 3.192, 9.414], [-0.136, 5.203, 9.468], [-3.295, 8.423, 9.423], [-1.667, 2.453, 10.067], [-1.625, 7.615, 10.099], [-4.965, 7.582, 10.179], [1.808, 5.598, 10.266], [-1.85, 5.68, 10.397], [1.705, 3.494, 10.449], [-4.892, 5.568, 10.531], [-8.011, 5.53, 10.615], [-6.439, 4.411, 12.002], [-1.5, 2.665, 11.963], [0.18, 1.314, 12.058], [-4.634, 7.946, 12.086], [-1.762, 7.89, 12.09], [-3.178, 6.18, 12.343], [1.609, 3.003, 12.325], [-3.118, 2.319, 13.212], [0.82, 4.604, 13.46], [-6.248, 8.094, 13.584], [-7.906, 5.417, 14.493], [-5.271, 5.501, 14.48], [-0.652, 0.598, 14.807], [-1.086, 5.276, 14.953], [-3.236, 4.365, 15.069], [-3.578, 8.495, 15.213], [-4.471, 2.578, 16.164], [1.01, 4.447, 16.28], [-6.534, 6.278, 16.529], [-1.562, 2.577, 16.96], [-3.676, 6.225, 17.184], [-5.854, 9.477, 17.196], [-5.99, 4.085, 17.644], [-8.295, 7.604, 17.515], [-0.651, 5.814, 17.546], [-2.019, 4.68, 19.223], [-4.158, 8.206, 19.336], [0.103, 1.241, 19.199], [-4.43, 2.736, 19.8], [-6.61, 6.313, 19.724], [0.965, 4.544, 19.735], [-3.608, 6.079, 20.359], [-5.791, 9.626, 20.346], [-1.476, 2.613, 20.328], [0.396, 6.636, 21.976], [-5.002, 4.929, 21.95], [-7.197, 8.478, 21.966], [-1.977, 4.772, 22.546], [-4.146, 8.249, 22.485], [0.205, 1.32, 22.47], [-4.428, 2.867, 23.066], [-6.539, 6.411, 23.041], [1.076, 4.654, 23.308], [-0.528, 3.312, 24.613], [-2.5, 6.765, 24.721], [-7.892, 5.251, 24.664]]}}], "notes_on_the_results": {"notes": ["in cells 1, 2 and 3 one or more of the contact's atoms have at least four O neighbours, as in their oxide, which the mixed layer's thickness can miss; the barrier is that of this reacted interface", "at electron barriers under 0.37 eV the Fermi level is inside r²SCAN's own conduction band, whose electrons may hold the barrier up", "in all of its cells the two crystals have mixed, so the interface isn't abrupt: the barrier there is that of the mixed layer found, and not of the contact's own crystal and face, and the interface energy includes the heat of that reaction, as far as this thin cell and short search let it go", "the search could add or remove atoms at the chemical potentials given, as if from a reservoir, and the interface energy includes what that gained; had the two crystals been their only source, with pure elements left over, the same cells would give 0.27 J/m², or less if those elements reacted in turn"]}, "run_times": ["structure search with the learned potential PET-MAD, 3 runs (168 to 189 atoms): 779 to 1,172 s each on 16 vCPUs (AMD EPYC).", "r²SCAN relaxation in our DFT code, 3 runs (168 to 189 atoms): 115 to 306 s each on 16 vCPUs (AMD EPYC).", "r²SCAN single point in our DFT code (168 atoms): 1,332 s on 16 vCPUs (AMD EPYC).", "r²SCAN single point in our DFT code, 2 runs (184 to 189 atoms): 125 to 140 s each on 16 vCPUs (AMD EPYC)."]}